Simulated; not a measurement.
{"material": "amorphous Ta₇₇Si₂₃ oxide", "family": "optical oxide films and glasses", "design": {"base": "Ta", "second": "Si", "second_percent": 23, "third": null, "third_percent": 0, "fourth": null, "fourth_percent": 0}, "nominal_atomic_percent": {"O": 70.46, "Si": 6.79, "Ta": 22.75}, "method": "One cell of this glass, which learned potentials quenched from the melt and DFT then relaxed. One cell's values scatter about the glass's. Springs kept the hot anions from pairing. So fast a quench leaves more disorder than a real glass has, and the composition may really crystallise or unmix. VASP then calculated the cells in r²SCAN+rVV10 at one k-point, without spin. A cell counts as relaxed if no force is over 0.15 eV/Å. A learned potential proposes how the ions follow a strain or a field, and directions in which it slides are pinned. That can leave one cell's modulus a fifth too high. The moduli are Voigt's averages, an upper bound. Neighbours are counted within 1.32 times the cation's usual distance to its three nearest anions, and their means are over the cations. The mean bond length averages each kind of bond's median. The formation energy is from the elements' crystals and molecules, whose runs had their own cutoff and k-meshes, with no correction. The electrons' responses are plain r²SCAN's. The spectrum is of independent electrons on a finer mesh, with the empty bands raised by HSE06's shift. Tauc's line is fitted where α is 30,000 to 200,000 per cm, and no gap is given where it ends well below the cells' lowest transitions. The index is at 633 nm, from ε∞ in a finite field, with that spectrum's dispersion.", "check_against_measurements": {"summary": "Against measurements on dense films and bulk glasses of oxides and oxynitrides, this method's mean error, and its root-mean-square error in a change, were: density 1% low and 5% (45 cases); Young's modulus 18% low and 21% (29 cases); index 1% high and 3% (34 cases); dielectric constant κ 3% low and 37% (76 cases); Tauc gap 13% low and 23% (31 cases, and 1 with no value). Over amorphous materials of all sorts, they were 1% high and 2% for 50 bond lengths, and 1% high and 13% for 53 coordination numbers. No formation energy or thermal conductivity was compared.", "properties": {"density": {"bar": "met", "least_change_taken_as_resolved": "12%"}, "Young's modulus": {"bar": "missed, with an error in a change of 21% (23% among films), against a bar of 11% and 64% for predicting no change", "least_change_taken_as_resolved": "26%"}, "refractive index": {"bar": "missed, with an error in a change of 4.1% among films, against a bar of 3.5% and 19% for predicting no change", "least_change_taken_as_resolved": "7%"}, "dielectric constant κ": {"bar": "missed, with an error in a change of 37% (45% among films), against a bar of 15% and 90% for predicting no change", "least_change_taken_as_resolved": "57%"}, "Tauc gap": {"bar": "missed, with an error in a change of 23%, against a bar of 9% and 39% for predicting no change", "least_change_taken_as_resolved": "26%"}, "mean bond length": {"bar": "missed, with an error in a change of 2.7% among films, against a bar of 2% and 22% for predicting no change", "least_change_taken_as_resolved": "4%"}, "mean coordination number": {"bar": "missed, with an error in a change of 13% (15% among films), against a bar of 10% and 69% for predicting no change", "least_change_taken_as_resolved": "17%"}}}, "atoms_in_the_cell": {"O": 69, "Si": 7, "Ta": 22}, "density_g_per_cm3": 6.498, "youngs_modulus_gpa": 91.5, "mean_coordination": 5.276, "mean_bond_length_angstrom": 1.888, "formation_energy_ev_per_atom": -3.01, "bulk_modulus_gpa": 70.997, "shear_modulus_gpa": 35.597, "failures": [], "structure_from_the_learned_potential": {"cubic_cell_side_angstrom": 11.074, "positions_angstrom": {"O": [[9.339, 5.488, 7.43], [0.991, 1.781, 0.724], [6.644, 10.05, 3.191], [8.0, 4.847, 4.971], [3.71, 5.645, 1.371], [5.096, 0.71, 4.447], [1.845, 1.849, 9.309], [6.139, 9.31, 6.813], [6.809, 6.093, 7.586], [3.591, 6.021, 3.947], [5.026, 7.672, 2.578], [10.788, 8.401, 0.951], [2.699, 8.794, 2.735], [9.972, 9.321, 3.837], [1.602, 2.447, 4.383], [4.91, 0.655, 7.768], [8.133, 7.586, 9.316], [7.645, 3.405, 8.548], [0.111, 5.397, 2.742], [9.857, 5.49, 9.896], [9.109, 2.956, 6.194], [3.418, 0.808, 0.201], [9.522, 0.322, 1.51], [4.367, 8.281, 5.3], [10.224, 2.694, 9.536], [4.626, 9.951, 1.343], [10.23, 3.75, 0.794], [5.867, 3.818, 6.619], [5.936, 1.205, 1.959], [1.929, 4.842, 9.054], [10.145, 3.074, 3.342], [9.332, 0.746, 7.688], [1.928, 9.391, 0.047], [3.079, 9.644, 7.647], [4.175, 6.197, 6.749], [4.57, 5.699, 9.868], [4.232, 3.267, 4.277], [7.05, 10.251, 0.564], [7.642, 1.213, 4.122], [5.223, 7.852, 8.469], [7.451, 7.643, 5.215], [2.918, 3.457, 0.048], [6.015, 5.335, 2.629], [0.816, 10.835, 7.447], [10.614, 0.293, 10.118], [0.65, 2.575, 7.155], [5.132, 10.188, 9.899], [10.327, 1.028, 5.139], [8.466, 10.153, 5.83], [0.079, 8.011, 9.482], [1.763, 6.774, 11.006], [5.868, 5.994, 4.984], [8.609, 5.06, 2.412], [6.977, 1.488, 6.826], [3.021, 0.697, 2.793], [9.653, 6.784, 4.349], [4.09, 3.047, 8.419], [1.189, 6.966, 4.621], [6.029, 1.685, 9.965], [8.333, 2.395, 0.133], [7.243, 5.159, 10.43], [6.141, 7.719, 0.08], [0.912, 10.545, 2.303], [2.8, 0.688, 5.985], [2.801, 4.06, 6.331], [7.75, 7.696, 2.459], [1.867, 9.382, 5.367], [9.93, 7.989, 6.979], [0.019, 4.727, 5.302]], "Si": [[6.335, 0.559, 3.424], [0.895, 8.14, 10.881], [2.32, 1.972, 10.886], [11.066, 5.962, 4.274], [10.046, 4.316, 2.293], [4.583, 6.109, 2.624], [2.106, 10.416, 6.59]], "Ta": [[2.99, 5.33, 10.726], [4.88, 9.872, 8.104], [7.515, 6.072, 3.592], [10.374, 9.834, 2.122], [6.299, 6.682, 9.648], [7.971, 4.435, 6.782], [9.128, 8.47, 5.382], [9.733, 6.974, 8.711], [10.992, 2.807, 5.048], [8.683, 3.944, 10.152], [3.374, 1.58, 4.383], [2.275, 3.393, 7.983], [2.774, 7.987, 4.4], [5.833, 2.272, 8.126], [10.168, 1.683, 0.284], [4.475, 4.739, 5.561], [8.504, 0.985, 5.827], [10.929, 1.116, 8.399], [6.368, 8.786, 1.768], [2.776, 10.33, 1.524], [5.656, 0.379, 0.23], [5.735, 7.392, 6.47]]}}, "structure_relaxed_by_dft": {"cubic_cell_side_angstrom": 11.051, "positions_angstrom": {"O": [[9.316, 5.42, 7.497], [0.987, 1.771, 0.741], [6.602, 10.01, 3.216], [8.021, 4.847, 4.973], [3.712, 5.628, 1.359], [5.061, 0.681, 4.485], [1.822, 1.842, 9.288], [6.161, 9.314, 6.794], [6.797, 6.072, 7.555], [3.587, 5.977, 3.939], [5.005, 7.646, 2.599], [10.761, 8.372, 0.94], [2.684, 8.772, 2.692], [10.034, 9.295, 3.86], [1.588, 2.447, 4.353], [4.881, 0.669, 7.767], [8.108, 7.588, 9.282], [7.617, 3.383, 8.544], [0.145, 5.378, 2.736], [9.845, 5.536, 9.969], [9.085, 2.931, 6.176], [3.407, 0.811, 0.203], [9.484, 0.34, 1.537], [4.383, 8.274, 5.269], [10.181, 2.691, 9.504], [4.624, 9.917, 1.326], [10.246, 3.75, 0.772], [5.855, 3.818, 6.596], [5.903, 1.194, 1.986], [1.914, 4.84, 9.007], [10.123, 3.061, 3.318], [9.276, 0.707, 7.697], [1.929, 9.386, 0.002], [3.076, 9.621, 7.617], [4.167, 6.198, 6.724], [4.553, 5.7, 9.819], [4.233, 3.253, 4.262], [7.062, 10.224, 0.588], [7.612, 1.207, 4.129], [5.219, 7.846, 8.425], [7.447, 7.63, 5.2], [2.905, 3.455, 0.042], [6.023, 5.302, 2.614], [0.789, 10.788, 7.42], [10.584, 0.293, 10.111], [0.617, 2.551, 7.128], [5.156, 10.165, 9.877], [10.304, 1.005, 5.121], [8.46, 10.115, 5.824], [0.093, 8.03, 9.44], [1.746, 6.763, 10.987], [5.876, 5.981, 4.957], [8.608, 5.053, 2.383], [6.95, 1.499, 6.818], [3.008, 0.669, 2.803], [9.64, 6.766, 4.313], [4.071, 3.054, 8.392], [1.203, 6.963, 4.627], [6.014, 1.685, 9.965], [8.31, 2.441, 0.185], [7.224, 5.154, 10.362], [6.125, 7.686, 0.093], [0.887, 10.513, 2.227], [2.781, 0.742, 6.027], [2.779, 4.05, 6.295], [7.754, 7.694, 2.463], [1.905, 9.405, 5.313], [9.933, 7.929, 6.961], [0.012, 4.724, 5.304]], "Si": [[6.298, 0.544, 3.452], [0.891, 8.135, 10.847], [2.305, 1.974, 10.865], [0.01, 5.953, 4.265], [10.045, 4.311, 2.276], [4.59, 6.073, 2.614], [2.104, 10.408, 6.573]], "Ta": [[2.978, 5.329, 10.692], [4.877, 9.86, 8.083], [7.519, 6.059, 3.588], [10.314, 9.795, 2.114], [6.284, 6.676, 9.611], [7.932, 4.41, 6.783], [9.14, 8.445, 5.37], [9.721, 6.962, 8.71], [10.954, 2.798, 5.039], [8.696, 3.953, 10.139], [3.355, 1.582, 4.388], [2.249, 3.377, 7.95], [2.787, 7.978, 4.364], [5.818, 2.278, 8.133], [10.137, 1.679, 0.31], [4.452, 4.747, 5.535], [8.484, 0.977, 5.826], [10.891, 1.096, 8.377], [6.349, 8.766, 1.769], [2.757, 10.317, 1.497], [5.651, 0.371, 0.252], [5.745, 7.405, 6.435]]}}, "run_times": ["melt and quench on the learned potential PET-MAD-S 1.6 (with VASP's single points, to correct its pressure), 3 runs (98 to 102 atoms): 12,726 to 13,471 s each on 4 vCPUs (AMD EPYC).", "r²SCAN+rVV10 relaxation in VASP, 6 runs (98 to 102 atoms): 336 to 1,389 s each on 16 vCPUs (AMD EPYC, Intel Xeon).", "r²SCAN response to a field in VASP, 4 runs (98 to 102 atoms): 1,606 to 3,065 s each on 16 vCPUs (AMD EPYC, Intel Xeon).", "r²SCAN response to a field in VASP (again, by damped steps, as the Born charges had missed their sum rule), 2 runs (98 atoms): 2,196 to 5,161 s each on 16 vCPUs (AMD EPYC, Intel Xeon).", "r²SCAN+rVV10 force constants in VASP, 4 runs (98 to 102 atoms): 528 to 658 s each on 16 vCPUs (AMD EPYC, Intel Xeon).", "r²SCAN+rVV10 elastic constants in VASP, 6 runs (98 to 102 atoms): 761 to 1,243 s each on 16 vCPUs (AMD EPYC, Intel Xeon).", "HSE06 levels in VASP, 4 runs (98 to 102 atoms): 198 to 298 s each on 16 vCPUs (AMD EPYC, Intel Xeon).", "r²SCAN optical spectrum in VASP, 4 runs (98 to 102 atoms): 565 to 1,127 s each on 16 vCPUs (AMD EPYC, Intel Xeon).", "melt and quench on the learned potential PET-MAD-S 1.6, 3 runs (98 to 102 atoms): 3,609 to 7,725 s each on 4 vCPUs (AMD EPYC, Intel Xeon)."]}